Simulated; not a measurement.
{"formula": "Ba2CaIn2P4", "space_group": "C2/m", "property": "lattice thermal conductivity", "of": {"temperature_K": 300}, "method": {"name": "the phonons' Boltzmann equation with three-phonon, four-phonon and isotope scattering, and wave-like tunnelling between branches, on forces from r²SCAN+rVV10", "program": "The DFT code, phono3py 4.13 and FourPhonon 1.3, with our own scripts for the force constants", "known_error": "In our test of r²SCAN near 300 K on 44 crystals that are bonded in three dimensions, it lay typically 13% above single crystals' measured values and 50% above polycrystals', and one in ten was off by a factor of 2."}, "notes": ["Ba and Ca are ordered here on sites with like surroundings, over which a real sample may mix them at random. The conductivity is the ordered model's. Scattering by disorder is left out, so the disordered alloy's may be several times lower, above all where it mixes unlike masses.", "The conductivity is a mean over directions, for the perfect lattice as it is at 0 K, whether or not that survives to this temperature.", "The force constants were fitted to the forces in 158 randomly displaced supercells, with Born charges found by perturbation theory with r²SCAN.", "The strongest bonds set the cubic forces' share, which says little of a loosely held atom.", "The carriers' medians are weighted by the heat that each mode carries, and that of the free path needn't be the product of the other two. These medians follow whichever modes still carry the heat, so more scattering can raise them.", "The carriers' speed along a direction is only its part that way, and the figures that name no direction are of the mean.", "Branches are counted from the lowest at each wavevector.", "The phonons' mesh has 1,350 wavevectors, and a listed mode's share of the heat is that of all its equivalent wavevectors together. The modes nearest Γ also stand for the longer waves that the mesh misses, so their shares, and those of the lowest frequencies, depend on the mesh.", "Tunnelling between branches is in the conductivity, and is left out of the shares of the heat and of the medians.", "Wavevectors q are in the reciprocal axes of the conventional cell."], "caution": "Some of these results are doubtful; see the notes after them.", "structure": {"cell": {"a": 16.009, "b": 4.176, "c": 7.614, "beta": 108.73}, "sites": [["Ba", "4i", 0.1219, 0, 0.5464], ["Ca", "2a", 0, 0, 0], ["In", "4i", 0.3339, 0, 0.0098], ["P", "4i", 0.2141, 0, 0.2025], ["P", "4i", 0.4807, 0, 0.254]], "relaxed_in": "r²SCAN+rVV10", "starting_structure": "a calculated one from the Alexandria database"}, "values": {"conductivity_W_per_m_K": 2.3, "conductivity_by_axis_W_per_m_K": {"a": 1.8, "b": 3.4, "c": 1.7}, "principal_conductivities_W_per_m_K": [1.6, 1.9, 3.4], "isotopically_pure_conductivity_W_per_m_K": 2.3, "conductivity_in_100_nm_grains_W_per_m_K": 1.7, "conductivity_by_axis_within_one_100_nm_grain_W_per_m_K": {"a": 1.3, "b": 2.5, "c": 1.1}, "frequency_below_which_heat_is_carried_in_100_nm_grains_cm-1": {"50%": 53, "90%": 156}, "percent_of_heat_by_the_lowest_three_branches_in_100_nm_grains": 59, "lattice_thermal_diffusivity_mm2_per_s": 1.6, "isochoric_heat_capacity_MJ_per_m3_K": 1.45, "heat_carriers": {"median_free_path_nm": 27, "median_speed_km_per_s": 2.1, "median_lifetime_ps": 12, "percent_of_heat_capacity_that_carries_half_the_heat": 1.1}, "heat_carriers_along_the_best_direction": {"median_speed_km_per_s": 1.6, "median_lifetime_ps": 9.9, "percent_of_heat_capacity_that_carries_half_the_heat": 1.2}, "heat_carriers_along_the_worst_direction": {"median_speed_km_per_s": 1.5, "median_lifetime_ps": 15, "percent_of_heat_capacity_that_carries_half_the_heat": 0.37}, "frequency_below_which_heat_is_carried_cm-1": {"50%": 42, "90%": 115}, "percent_of_heat_by_frequency_cm-1": {"0 to 20": 13, "20 to 40": 32, "40 to 60": 24, "60 to 80": 10, "80 to 100": 6, "100 to 120": 5, "120 to 140": 1, "140 to 160": 1, "160 to 180": 1, "180 to 200": 1, "over 200": 5}, "percent_of_heat_by_branch": {"1": 17, "2": 27, "3": 26, "4": 4, "5": 4, "6": 2, "7 to 27": 21}, "modes_that_carry_the_most_heat": [{"branch": 3, "at": "q = (0, 1/15, 0)", "equivalent_wavevectors": 2, "frequency_cm-1": 26, "speed_km_per_s": 4.7, "lifetime_ps": 68, "percent_of_heat": 3.6}, {"branch": 3, "at": "q = (0, 0, 1/9)", "equivalent_wavevectors": 2, "frequency_cm-1": 23, "speed_km_per_s": 4.4, "lifetime_ps": 53, "percent_of_heat": 2.2}, {"branch": 3, "at": "q = (1/5, 1/15, 0)", "equivalent_wavevectors": 4, "frequency_cm-1": 31, "speed_km_per_s": 4.3, "lifetime_ps": 30, "percent_of_heat": 2.1}, {"branch": 3, "at": "q = (1/5, 1/15, −1/9)", "equivalent_wavevectors": 4, "frequency_cm-1": 33, "speed_km_per_s": 4.2, "lifetime_ps": 30, "percent_of_heat": 1.9}, {"branch": 2, "at": "q = (0, 1/15, 1/9)", "equivalent_wavevectors": 4, "frequency_cm-1": 20, "speed_km_per_s": 2.6, "lifetime_ps": 74, "percent_of_heat": 1.9}, {"branch": 2, "at": "q = (1/5, 0, −1/9)", "equivalent_wavevectors": 2, "frequency_cm-1": 14, "speed_km_per_s": 2.6, "lifetime_ps": 110, "percent_of_heat": 1.5}, {"branch": 3, "at": "q = (1/5, 0, 0)", "equivalent_wavevectors": 2, "frequency_cm-1": 18, "speed_km_per_s": 4.0, "lifetime_ps": 52, "percent_of_heat": 1.5}, {"branch": 3, "at": "q = (0, 1/15, 1/9)", "equivalent_wavevectors": 4, "frequency_cm-1": 32, "speed_km_per_s": 4.0, "lifetime_ps": 20, "percent_of_heat": 1.2}], "heat_capacity_weighted_anharmonic_linewidth_percent_of_frequency": 2.3, "cubic_forces_at_classical_thermal_displacements_percent_of_harmonic": 20, "four_phonon_percent_of_heat_carrying_phonons_scattering": 8, "tunnelling_percent_of_conductivity": 5}, "ground_state": {"method": "r²SCAN+rVV10", "program": "dft", "energy_above_hull_meV_per_atom": 12, "magnetic_order": "none"}, "notes_on_the_results": {"notes": ["The direction of the lowest principal value lies 16° from c.", "The conductivity would be 8% higher without four-phonon scattering, and 1% lower in the relaxation-time approximation.", "Our own correction for the longest sound waves, which phono3py's mesh samples poorly, gives 10% of the conductivity.", "The grains' walls are taken to scatter every phonon. The conductivity in grains includes 0.12 W/(m K) of tunnelling, which was calculated again with the walls' scattering added to the modes' widths. The values by axis within one grain include tunnelling.", "Tunnelling isn't calculated again for the mean values without four-phonon scattering and with one isotope of each element, but is held at 0.11 W/(m K).", "By the fitted force constants, the lowest optical mode at Γ is 54 cm⁻¹, moving the atoms mostly along b, with 100% of its kinetic energy on Ba; and the lowest mode of the waves that double the cell, at q = (0, 0, 1/2), is 34 cm⁻¹, moving the atoms mostly along b, with 40% of its kinetic energy on Ba, 40% on In and 15% on P. Under 40 cm⁻¹ the fit can be off by tens of cm⁻¹, and can hide a weak instability. A mode can be low because its atoms are heavy, so these shares needn't show which atom is held most loosely.", "A separate calculation of its harmonic spectrum, by frozen waves, found no imaginary mode at its own wavevectors.", "The remaining notes are on the crystal's structure and ground state.", "At its size, the gap in r²SCAN+rVV10 is typically 20 to 40% too narrow, by our tests, and can be under half the real one."]}, "run_times": {"this_property": ["Drawing of randomly displaced supercells: 2 s on 4 vCPUs (AMD EPYC).", "r²SCAN+rVV10 single point, 126 runs: from 5 s (45 atoms, 4 k-points) to 17 s (27 atoms, 18 k-points) on 16 vCPUs, summing to 21 min.", "r²SCAN+rVV10 single point, 36 runs (27 atoms): from 15 s to 26 s (both of those: 2×2×2 k-mesh) on 4 vCPUs, summing to 11 min.", "r²SCAN DFPT permittivity and Born charges with their ground state (9 atoms, 160 k-points, further k-points of its own for the field's response): 2.5 min on 16 vCPUs (AMD EPYC).", "phono3py and FourPhonon, phonon Boltzmann transport with three-phonon scattering and randomly sampled four-phonon processes, after a fit of force constants to given forces (9 atoms, 1,350 three-phonon q-points): 7.1 min on 16 vCPUs (AMD EPYC).", "Together these used 8.8 vCPU-hours."]}}